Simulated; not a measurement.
{"formula": "LaCoSb2", "space_group": "P4/nmm", "property": "surface energy and work function", "of": {"face": "(1 0 1)", "termination": "Sb, with CoSb at 0.52 Å beneath it as cut"}, "method": {"name": "r²SCAN on a slab", "program": "dft", "known_error": "In our r²SCAN tests on four faces of Fe and Ni, work functions were 0.25 to 1.0 eV too low, and Fe's mean surface energy matched measurement; other magnets' are untested."}, "notes": ["The slab was started in the crystal's magnetic order, and no other was tried at the face.", "The surface stress is rough: in our test on one face of a metal, it went from 0.8 to 1.9 N/m with the mesh and the thickness.", "The moments are sizes, for each element's outermost atoms, however deep those lie. Each is within a sphere whose radius is about 0.4 of its atom's shortest bond, so a change in that bond at the face changes the value by that alone.", "The cut breaks 12.3 La–Sb (3.32 to 3.45 Å), 4.1 Co–Sb (2.55 to 2.58 Å), 4.1 La–Co (3.25 to 3.31 Å), 4.1 Sb–Sb (3.11 to 3.14 Å) and 1.0 Co–Co (3.03 Å) bonds per nm², besides 2.0 Co–Co (3.14 Å) contacts, for the two new faces together.", "The slab is bare and stoichiometric. A learned potential (PET-OMat) chose its cut and starting positions, from which r²SCAN relaxed it. A reconstruction may have been missed, and no other thickness was tried.", "The values leave out spin–orbit coupling.", "The remaining notes are on the crystal's structure and ground state.", "r²SCAN puts the magnetic metals Cr, Fe and Co too low in energy beside many of their compounds, so one that has been made can seem unstable, most of all where that element is among its competing phases.", "r²SCAN can give a metal moments that are too large, or that the real one lacks, and can choose the wrong order."], "caution": "The crystal's structure or ground state is in some doubt; see the notes after the results.", "structure": {"origin_choice": 2, "cell": {"a": 4.429, "c": 10.108}, "sites": [["La", "2c", 0.25, 0.25, 0.2398], ["Co", "2a", 0.75, 0.25, 0], ["Sb", "2b", 0.75, 0.25, 0.5], ["Sb", "2c", 0.25, 0.25, 0.8726]], "relaxed_in": "r²SCAN", "starting_structure": "a calculated one from the Materials Project", "slab": {"atoms": 96, "thickness_A": 12.2, "surface_cell": {"a": 11.9, "b": 17.25, "gamma": 107.8}}}, "values": {"surface_energy_J_per_m2": 0.79, "work_function_eV": 4.28, "tensile_surface_stress_averaged_over_directions_N_per_m": 0.8, "outer_atoms_move_out_from_slab_middle_A": {"Sb": 0.06}, "moment_within_spheres_of_topmost_atoms_μB": {"Co": 1.54}, "their_moment_within_spheres_in_the_crystal_μB": {"Co": 1.46}}, "ground_state": {"method": "r²SCAN", "program": "dft", "energy_above_hull_meV_per_atom": 85, "magnetic_order": "antiferromagnetic"}, "notes_on_the_results": {"notes": ["The remaining notes are on the crystal's structure and ground state.", "In its magnetic order, a distortion strains the crystal by up to 0.3% and shifts atoms by up to 0.05 Å, which is averaged out in the structure that is given."]}, "run_times": {"this_property": ["The learned potential PET-OMat, first guess at the structure, which DFT may not use (32 atoms): 8 s on 4 vCPUs (AMD EPYC).", "The learned potential PET-OMat, screening and relaxations of candidate slabs, 3 runs (at most 96 atoms): from 44 s (1 face) to 1.9 min (5 faces) on 16 vCPUs, summing to 4.0 min.", "r²SCAN relaxation in a fixed cell, 2 runs (96 atoms, 12 k-points, spin-polarised, cell with vacuum): 6.4 min (7 steps) and 8.2 min (9 steps) on 32 vCPUs (AMD EPYC).", "r²SCAN relaxation in a fixed cell (64 atoms, 18 k-points, spin-polarised, cell with vacuum, 6 steps): 3.3 min on 16 vCPUs (AMD EPYC).", "r²SCAN single point, 5 runs (spin-polarised): from 2.4 min (32 atoms, 315 k-points) to 15 min (96 atoms, 20 k-points, cell with vacuum) on 16 vCPUs (AMD EPYC), summing to 30 min.", "r²SCAN single point (96 atoms, 24 k-points, spin-polarised, cell with vacuum): 12 min on 32 vCPUs (Intel Xeon).", "Together these used 24 vCPU-hours.", "These runs were for 3 cuts of its faces together."]}}